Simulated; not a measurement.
{"material": "amorphous SiO₂/largely crystalline HfO₂ with an oxide layer of 75% Li and 25% W", "family": "dipole layers between amorphous silica and largely crystalline hafnia", "design": {"dopant": "Li", "codopant": "W", "share": 25}, "added_cations_1e14_per_cm2": {"Li": 5.44, "W": 1.81}, "method": "Learned potentials made this structure. NEP89 quenched the two films, and PET-MAD relaxed them, and then, with every mass set to 25 u, melted the middle of the stack at 5000 K, held it at 3200 K for 4.5 ps, cooled it to 1400 K in 9 ps and then to 100 K, and relaxed it. r²SCAN at 500 eV (PAW, Γ point, dipole correction) then relaxed it for up to 12 steps, towards 0.12 eV/Å. Atoms tagged 0 stayed where the potentials put them, and those tagged 2 moved as one body. The undoped stacks' and crystalline oxides' values were calculated beforehand in the DFT code, with the same PAW files. A threshold shift is the vacuum step of a blank, which is the same stack with a layer of HfO₂, less this stack's.", "check_against_measurements": "This method missed its check: for six elements, differences between mean shifts were 0.32 V off, where 0.25 was allowed and predicting no change gives 0.44. That supports a large change's direction, and not its size. The other quantities are unchecked. No measured shift was compared for Li. No measured shift was compared for W.", "limits": "There is no silicon channel, gate metal or fixed charge, and the layer was put at the interface by hand. The potentials have no explicit long-range electrostatics. PET-MAD's energies favour large dipoles more than r²SCAN's do, so it probably exaggerates differences between layers. The slab's free faces can set its gap. The melt's height is fixed by an assumed volume for each oxide, which the added thickness mostly repeats.", "note": "This is one small glass. Its step scatters from glass to glass by 0.6 to 1.2 V, depending on the layer, so only the mean of many is a prediction. A state's shares are as the DFT code divides it among the atoms, and another division would give other shares.", "zero_of_the_shifts": "The blank only adds HfO₂ to HfO₂, which should shift nothing, yet its vacuum step lies 0.26 ± 0.05 V from that of the stack with no layer, for an unknown cause. So the zero of these shifts is unsure by about that much, and those from the blank were mostly more negative than the measured ones.", "threshold_shift_of_all_cells_V": {"mean": -0.741, "standard_error": 0.079, "cells": 127, "mean_from_the_stack_with_no_layer": -0.474}, "r2SCAN": {"vacuum_step_hafnia_less_silica_eV": -1.169, "slab_gap_eV": 1.807, "highest_filled_state_shares": {"O": 0.93, "Si": 0.05, "Hf": 0.0, "Li": 0.02, "W": 0.0}, "lowest_empty_state_shares": {"O": 0.36, "Si": 0.01, "Hf": 0.07, "Li": 0.0, "W": 0.56}, "threshold_shift_V": 0.253, "largest_force_left_eV_per_angstrom": 0.078, "dopants": {"Li": {"effective_coordination_number": 2.9, "oxygen_bond_angstrom": 1.914, "share_of_its_oxygens_on_Si": 0.42, "share_of_its_oxygens_on_Hf": 0.58}, "W": {"effective_coordination_number": 4.53, "oxygen_bond_angstrom": 1.837, "share_of_its_oxygens_on_Si": 0.2, "share_of_its_oxygens_on_Hf": 0.6}}, "Si_O_Si_bridges": 41, "oxygens_on_one_Si": 13, "O_O_bonds": 0}, "structure_from_the_learned_potentials": {"cell_angstrom": [10.5, 10.5, 29.0], "elements": "O O O O O O O O O O Si O O Si O Si O Si Si Si O O Si O Si Si O O O O O O O O O Si Si Si Si O O O O Si Si Si Si O O O O O O Si O Si Si Si O Si Si O O O Si O O O O O O O O O Hf O O Hf O O O O Hf Hf O Hf Hf O O O O O O O Hf Hf Hf O O O Hf O O O O Hf O O O O O Hf Hf O O O O Hf O O O Hf Hf O O Hf Hf O O O Hf O Hf O O Hf Hf O Hf O Hf O O O Li Li Li W O O O O Li Li O O O W O Li O", "tags": "11111101011001100110110011000111111010000000110010101101010001010100000021221212222211112112111112211221111222121222221121212211222221111121221111111111111111111", "positions_angstrom": [[2.659, 4.355, 12.509], [3.818, 6.765, 12.962], [1.485, 6.713, 12.018], [1.439, 0.379, 10.075], [9.617, 5.732, 11.539], [0.083, 2.654, 14.422], [4.453, 9.65, 7.043], [9.566, 10.195, 11.135], [8.537, 1.467, 6.595], [8.056, 7.398, 10.288], [2.886, 5.875, 11.95], [7.376, 3.233, 5.282], [0.946, 4.693, 7.284], [4.612, 0.837, 11.968], [5.564, 0.16, 10.855], [6.876, 3.673, 9.205], [5.668, 2.308, 6.807], [6.469, 8.305, 15.011], [1.823, 1.89, 10.392], [7.638, 4.477, 6.323], [7.605, 4.666, 10.225], [6.949, 2.112, 9.734], [7.037, 1.801, 6.067], [3.736, 7.984, 9.102], [9.642, 1.424, 14.907], [10.382, 10.266, 9.799], [4.227, 7.091, 6.696], [0.634, 2.072, 6.875], [2.06, 8.692, 7.177], [9.874, 7.981, 13.156], [6.358, 2.702, 19.866], [3.566, 5.841, 10.469], [7.997, 8.901, 14.875], [1.108, 2.337, 11.824], [0.123, 5.662, 14.006], [10.15, 5.696, 7.307], [10.474, 6.526, 12.629], [1.544, 3.213, 7.613], [5.978, 0.838, 9.454], [6.539, 0.26, 5.69], [0.088, 8.867, 9.009], [5.784, 6.479, 8.672], [7.687, 3.846, 7.821], [4.573, 2.698, 7.933], [5.464, 6.626, 12.539], [4.697, 6.899, 9.839], [0.469, 8.68, 7.427], [9.09, 5.178, 6.182], [5.428, 7.519, 11.139], [5.279, 3.87, 8.847], [6.292, 7.449, 13.653], [10.352, 9.984, 6.651], [3.362, 1.954, 11.303], [9.525, 8.948, 14.418], [9.738, 0.863, 8.782], [2.477, 2.775, 12.677], [5.798, 6.813, 7.065], [8.648, 5.969, 10.187], [4.536, 1.378, 8.889], [9.944, 0.983, 7.181], [3.575, 8.362, 7.513], [9.385, 2.735, 19.174], [6.461, 5.6, 6.236], [4.118, 7.471, 18.733], [6.073, 9.755, 6.906], [5.374, 1.718, 13.074], [9.519, 5.755, 8.801], [6.605, 8.215, 6.754], [3.15, 3.108, 7.272], [6.627, 10.364, 8.322], [1.504, 2.949, 9.201], [10.481, 7.232, 6.91], [4.569, 1.284, 21.901], [10.419, 8.603, 15.761], [1.067, 8.005, 23.291], [1.064, 9.259, 21.707], [7.067, 3.131, 17.577], [6.315, 5.42, 22.19], [2.896, 2.121, 14.034], [1.069, 6.533, 21.903], [6.315, 4.046, 23.66], [8.063, 9.261, 21.708], [9.816, 5.422, 22.19], [4.568, 2.753, 23.292], [6.509, 8.046, 19.363], [9.954, 6.371, 18.456], [10.097, 1.073, 18.412], [9.703, 5.256, 20.052], [8.066, 6.536, 21.9], [5.78, 5.129, 12.312], [1.214, 7.175, 19.037], [1.069, 4.008, 21.711], [2.001, 9.196, 14.36], [2.949, 10.259, 19.964], [2.696, 6.188, 18.232], [6.151, 1.319, 18.371], [4.379, 0.669, 14.725], [2.818, 1.606, 23.718], [2.816, 4.047, 23.669], [6.038, 4.044, 14.884], [7.96, 4.022, 19.534], [9.812, 1.607, 23.718], [2.818, 6.857, 23.718], [6.206, 5.284, 19.994], [0.748, 5.281, 17.119], [6.141, 6.509, 18.108], [7.972, 0.375, 18.187], [6.316, 9.297, 23.666], [8.067, 1.289, 21.892], [4.566, 6.536, 21.899], [5.761, 1.603, 16.062], [9.814, 0.171, 22.191], [4.641, 3.955, 19.58], [6.315, 6.854, 23.717], [9.816, 6.857, 23.716], [4.572, 9.26, 21.706], [4.563, 4.008, 21.709], [2.816, 0.171, 22.19], [4.6, 5.122, 17.864], [9.841, 10.387, 20.05], [1.065, 1.284, 21.907], [4.717, 9.128, 19.64], [4.568, 8.005, 23.29], [6.274, 0.005, 20.087], [2.817, 9.298, 23.659], [8.066, 2.755, 23.287], [2.836, 0.798, 18.241], [1.163, 9.984, 17.77], [8.066, 4.013, 21.705], [6.321, 1.604, 23.715], [8.065, 8.005, 23.291], [9.815, 4.048, 23.662], [6.319, 0.168, 22.19], [2.885, 5.013, 19.894], [8.071, 1.843, 14.623], [10.477, 4.396, 15.422], [8.079, 9.385, 19.57], [6.325, 7.412, 16.357], [1.066, 2.757, 23.295], [4.196, 2.31, 18.497], [2.817, 5.419, 22.195], [9.811, 9.298, 23.663], [1.367, 2.027, 18.696], [4.769, 10.315, 18.042], [0.725, 3.441, 19.912], [3.066, 8.568, 12.97], [5.937, 3.548, 12.955], [7.07, 2.988, 15.738], [8.615, 4.152, 15.757], [9.92, 1.232, 16.446], [7.991, 5.585, 18.114], [5.426, 9.536, 15.014], [10.316, 0.808, 12.323], [1.018, 9.0, 19.792], [9.154, 8.124, 18.547], [2.526, 7.642, 16.564], [2.916, 0.221, 16.182], [1.716, 9.124, 16.084], [3.856, 10.256, 12.851], [8.216, 8.878, 11.159], [9.888, 0.04, 14.042]]}, "structure_after_r2SCAN": {"cell_angstrom": [10.5, 10.5, 29.0], "elements": "O O O O O O O O O O Si O O Si O Si O Si Si Si O O Si O Si Si O O O O O O O O O Si Si Si Si O O O O Si Si Si Si O O O O O O Si O Si Si Si O Si Si O O O Si O O O O O O O O O Hf O O Hf O O O O Hf Hf O Hf Hf O O O O O O O Hf Hf Hf O O O Hf O O O O Hf O O O O O Hf Hf O O O O Hf O O O Hf Hf O O Hf Hf O O O Hf O Hf O O Hf Hf O Hf O Hf O O O Li Li Li W O O O O Li Li O O O W O Li O", "tags": "11111101011001100110110011000111111010000000110010101101010001010100000021221212222211112112111112211221111222121222221121212211222221111121221111111111111111111", "positions_angstrom": [[2.544, 4.31, 12.454], [3.743, 6.672, 12.926], [1.396, 6.678, 12.046], [1.51, 0.362, 9.961], [9.596, 5.616, 11.501], [-0.125, 2.427, 14.313], [4.453, 9.65, 7.043], [9.722, 10.193, 11.179], [8.537, 1.467, 6.595], [8.076, 7.392, 10.331], [2.791, 5.826, 11.905], [7.376, 3.233, 5.282], [0.946, 4.693, 7.284], [4.534, 0.766, 11.936], [5.536, 0.145, 10.842], [6.876, 3.673, 9.205], [5.668, 2.308, 6.807], [6.262, 8.113, 14.988], [1.828, 1.865, 10.356], [7.638, 4.477, 6.323], [7.58, 4.675, 10.22], [6.946, 2.112, 9.733], [7.037, 1.801, 6.067], [3.736, 7.984, 9.102], [9.36, 1.271, 14.835], [10.433, 10.277, 9.786], [4.227, 7.091, 6.696], [0.634, 2.072, 6.875], [2.06, 8.692, 7.177], [9.659, 7.843, 13.112], [6.05, 2.476, 19.764], [3.467, 5.83, 10.418], [7.784, 8.738, 14.896], [1.084, 2.257, 11.782], [0.007, 5.529, 13.985], [10.15, 5.696, 7.307], [10.382, 6.422, 12.626], [1.544, 3.213, 7.613], [5.978, 0.838, 9.454], [6.539, 0.26, 5.69], [0.088, 8.867, 9.009], [5.784, 6.479, 8.672], [7.687, 3.846, 7.821], [4.573, 2.698, 7.933], [5.376, 6.463, 12.509], [4.659, 6.858, 9.822], [0.469, 8.68, 7.427], [9.09, 5.178, 6.182], [5.397, 7.401, 11.146], [5.279, 3.87, 8.847], [6.218, 7.191, 13.668], [10.352, 9.984, 6.651], [3.349, 1.945, 11.28], [9.302, 8.764, 14.415], [9.738, 0.863, 8.782], [2.431, 2.73, 12.645], [5.798, 6.813, 7.065], [8.637, 5.956, 10.177], [4.536, 1.378, 8.889], [9.944, 0.983, 7.181], [3.575, 8.362, 7.513], [9.093, 2.476, 19.201], [6.461, 5.6, 6.236], [3.818, 7.229, 18.677], [6.073, 9.755, 6.906], [5.264, 1.59, 13.1], [9.519, 5.755, 8.801], [6.605, 8.215, 6.754], [3.15, 3.108, 7.272], [6.627, 10.364, 8.322], [1.504, 2.949, 9.201], [10.481, 7.232, 6.91], [4.248, 1.026, 21.817], [10.217, 8.34, 15.705], [0.746, 7.748, 23.207], [0.743, 9.001, 21.624], [6.896, 2.897, 17.518], [5.995, 5.163, 22.106], [2.785, 2.079, 14.022], [0.748, 6.276, 21.819], [5.994, 3.788, 23.577], [7.742, 9.003, 21.624], [9.495, 5.165, 22.107], [4.248, 2.496, 23.208], [6.199, 7.818, 19.305], [9.653, 6.133, 18.353], [9.792, 0.867, 18.35], [9.404, 5.032, 19.957], [7.745, 6.279, 21.816], [5.619, 4.956, 12.238], [0.913, 6.94, 18.934], [0.749, 3.75, 21.627], [1.772, 9.006, 14.242], [2.633, 10.03, 19.861], [2.393, 5.948, 18.145], [5.871, 1.085, 18.287], [4.204, 0.504, 14.678], [2.497, 1.348, 23.634], [2.495, 3.789, 23.585], [5.817, 3.893, 14.912], [7.664, 3.794, 19.456], [9.491, 1.35, 23.634], [2.498, 6.6, 23.634], [5.898, 5.045, 19.918], [0.507, 5.037, 17.036], [5.836, 6.287, 18.053], [7.677, 0.117, 18.101], [5.995, 9.04, 23.582], [7.746, 1.031, 21.808], [4.246, 6.278, 21.815], [5.58, 1.39, 16.0], [9.493, -0.086, 22.107], [4.331, 3.722, 19.495], [5.994, 6.597, 23.634], [9.496, 6.599, 23.633], [4.252, 9.002, 21.622], [4.243, 3.751, 21.626], [2.495, -0.086, 22.107], [4.309, 4.888, 17.787], [9.543, 10.139, 19.957], [0.745, 1.026, 21.824], [4.406, 8.902, 19.553], [4.247, 7.747, 23.206], [5.965, -0.221, 20.002], [2.496, 9.04, 23.576], [7.746, 2.498, 23.203], [2.545, 0.586, 18.147], [0.878, 9.807, 17.602], [7.746, 3.755, 21.621], [6.0, 1.346, 23.631], [7.745, 7.748, 23.208], [9.494, 3.791, 23.578], [5.998, -0.089, 22.106], [2.572, 4.775, 19.806], [7.818, 1.71, 14.462], [10.299, 4.18, 15.323], [7.774, 9.146, 19.487], [6.061, 7.251, 16.339], [0.746, 2.499, 23.211], [3.906, 2.086, 18.393], [2.496, 5.161, 22.111], [9.491, 9.041, 23.579], [1.072, 1.811, 18.603], [4.478, 10.087, 17.954], [0.416, 3.224, 19.825], [2.935, 8.469, 12.876], [5.843, 3.416, 12.972], [6.886, 2.81, 15.688], [8.43, 3.977, 15.662], [9.512, 1.212, 16.406], [7.684, 5.355, 18.038], [5.191, 9.319, 14.895], [10.498, 0.679, 12.469], [0.699, 8.75, 19.715], [8.849, 7.874, 18.481], [2.322, 7.44, 16.464], [2.696, 0.026, 16.074], [1.508, 8.916, 15.972], [3.676, 10.197, 12.746], [8.507, 8.775, 11.298], [9.676, -0.148, 14.072]]}, "run_times": ["melt and quench of 2 cells with the learned potential PET-MAD, 64 runs (161 atoms): 2,930 to 5,419 s each on 4 vCPUs (AMD EPYC, Intel Xeon).", "r²SCAN relaxation, 127 runs (161 atoms): 95 to 744 s each on 16 vCPUs (AMD EPYC, Intel Xeon).", "HSE06 single point, 4 runs (161 atoms): 447 to 603 s each on 16 vCPUs (AMD EPYC, Intel Xeon)."]}